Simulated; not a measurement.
{"formula": "Cs3GeSe3", "space_group": "C2/c", "property": "orbital make-up of the electronic states", "method": {"name": "r²SCAN+rVV10, with Löwdin's projections of the states", "program": "our DFT code", "known_error": "In our tests on 61 crystals, our DFT code and VASP agreed within 0.05 eV on a centre and 1 point on a share nine times in ten, but another choice of orbitals often changes a share by 10 to 60% of itself, and typically moves a centre by 0.1 eV, or by 0.3 for an early metal's d and 0.7 for a metal's p."}, "notes": ["Our DFT code projects the states on free atoms' orbitals, made orthogonal by Löwdin's method, and our own script averages over energy, so counts and shares are approximate.", "A shell's centre is the mean energy of the middle 80% of its filled states, over all its element's atoms, and its marks are the means around their 10% and 90% points. Its count includes its share of the bonds, so a formally empty shell has one too.", "Energies are from the valence-band top, and states are counted down to −17 eV. A shell may have gaps between its marks, so its centre is a mean and needn't be a level. Weight in a distant band can pull a mark far out, and the centre too.", "The shares of the highest filled and the lowest empty state are means over any states that are degenerate with them. Those within 0.3 eV can differ, since a flatter band nearby can outweigh that state.", "The rest of the states lies in shells that aren't named, such as most elements' outer s, or in no orbital, as between the atoms. Most metals' empty p shells aren't projected on, so their neighbours' counts and shares take in part of that weight.", "The empty d shell of Cs isn't projected on, so the other atoms' shares take in part of that weight.", "These states are calculated without spin–orbit coupling, which would split Cs 5p and Se 4p.", "The remaining notes are on the crystal's structure and ground state.", "The gap in r²SCAN+rVV10 is typically 20 to 30% too narrow, by our tests."], "structure": {"cell": {"a": 16.25, "b": 13.386, "c": 9.551, "beta": 96.98}, "sites": [["Cs", "4e", 0, 0.0785, 0.25], ["Cs", "4e", 0, 0.4013, 0.25], ["Cs", "8f", 0.0951, 0.3096, 0.6254], ["Cs", "8f", 0.2144, 0.0306, 0.678], ["Ge", "8f", 0.1785, 0.2581, 0.0412], ["Se", "8f", 0.0866, 0.1392, 0.9255], ["Se", "8f", 0.1256, 0.421, 0.9801], ["Se", "8f", 0.1849, 0.2325, 0.2897]], "relaxed_in": "r²SCAN+rVV10", "starting_structure": "a measured one from the Crystallography Open Database"}, "values": {"filled_shells": {"Cs 5p": {"electrons_per_atom": 6.0, "centre_eV": -8.25, "lower_mark_eV": -8.7, "upper_mark_eV": -7.9}, "Ge 4s": {"electrons_per_atom": 1.3, "centre_eV": -8.61, "lower_mark_eV": -12.9, "upper_mark_eV": -5.3}, "Ge 4p": {"electrons_per_atom": 2.3, "centre_eV": null, "lower_mark_eV": null, "upper_mark_eV": -1.9}, "Se 4p": {"electrons_per_atom": 5.0, "centre_eV": -1.24, "lower_mark_eV": -3.9, "upper_mark_eV": -0.4}}, "shares_within_0.3_eV_of_the_valence_band_top_percent": {"Se 4p": 84, "Ge 4p": 7, "Ge 4s": 3, "the rest": 7}, "shares_within_0.3_eV_of_the_conduction_band_bottom_percent": {"Se 4p": 44, "Ge 4s": 31, "Ge 4p": 2, "the rest": 23}, "shares_of_the_highest_filled_state_percent": {"Se 4p": 83, "Ge 4p": 8, "Ge 4s": 3, "the rest": 6}, "shares_of_the_lowest_empty_state_percent": {"Se 4p": 39, "Ge 4s": 29, "Ge 4p": 2, "the rest": 29}}, "ground_state": {"method": "r²SCAN+rVV10", "program": "our DFT code", "energy_above_hull_meV_per_atom": 0, "magnetic_order": "none"}, "notes_on_the_results": {"notes": ["Part of Ge 4p lies far down, among the s bands, which pull its lower mark down to −11.8 eV, and can pull its centre too, which comes out at −4.42 eV, so neither is given as a value.", "The highest energy at which Cs 5p holds most of the states is −7.76 eV, with no empty range between that and the next filled states."]}, "run_times": {"this_property": ["Our DFT code, r²SCAN+rVV10 single point with density of states (28 atoms, 3×3×3 k-mesh, 6×6×6 k-mesh for the density of states): 3.0 min on 16 vCPUs (AMD EPYC)."]}}